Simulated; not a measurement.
{"material": "TiRh₃ on Si(110)", "family": "metallic compounds on silicon and germanium", "design": {"semiconductor": "Si", "face": "(110)", "contact": "TiRh3"}, "name": "TiRh₃ on Si(110)", "semiconductor": "Si", "semiconductor_face": "(110)", "contact": "TiRh3", "contact_structure": "relaxed from COD 1537861", "contact_space_group": "Pm-3m", "spin": "none, so any magnetic order is left out", "terminating_element": null, "segregated_element": null, "method": "Periodic cells of alternating semiconductor and contact, each with two interfaces and its own orientation of the contact, which takes the strain. The learned potential PET-MAD chose each cell's endings and arrangement. Our DFT code then relaxed all but the semiconductor's middle in r²SCAN (PAW, 480 eV). A barrier joins r²SCAN's Fermi level to the bulk's HSE06 band edges through the electrostatic potential in that middle, with spin–orbit coupling in the valence edge. It and the interface energy are means of the cell's two interfaces. The interface energy is against the bulk semiconductor and the strained contact, whose strain energy is the learned potential's, at the chemical potentials given, which are in the middle of any range that is left free, and against the pure element for any added atoms. That with no reservoir has each cell at the potentials that favour it least, of those that the two crystals allow. A relaxation has settled once its forces are under 0.12 eV/Å and the next step promises under 0.03 eV, or once they are under 0.35 eV/Å and two steps have gained under 0.03 eV.", "check_against_measurements": {"summary": "This method failed its comparison with measurements on such contacts. Against published barriers of 12 compound contacts on Si and Ge, half of them sputtered nitrides and most with one reading, it was 0.30 eV off (root mean square). The difference between two contacts was 0.36 eV off, which is worse than the 0.26 eV of predicting none, and had the right sign in only 7 of 18 pairs that differ by 0.2 eV or more. Three of the nitrides, including the worst miss, had an amorphous layer at the interface, which the calculation lacks, but it fails without them too. SiGe and interface energies are unchecked. So these values are this method's, and aren't known to be a real contact's.", "properties": {}}, "notes": ["every interface is clean and at 0 K; the search lets the outer 3 to 4 Å of each crystal mix, which for a reactive metal can take up most or all of the contact, as that may be only 11 Å thick", "the search is short and can miss the lowest arrangement, and the barriers have no image lowering or band bending", "the k-mesh is shifted to leave out the zone's centre, so states at a band's very edge aren't sampled; a negative barrier means that the Fermi level lies in the band, and its size is rough", "VASP supplied the band edges' small steps from the k-mesh to the true extrema, and the spin–orbit shift"], "caution": "Some of these results are doubtful; see the notes after them.", "electron_barrier_eV": 0.61, "hole_barrier_eV": 0.51, "hse06_band_gap_eV": 1.12, "interface_energy_J_per_m2": -1.28, "interface_energy_with_no_reservoir_J_per_m2": -0.76, "values_are": "means over the cells", "cells_without_a_result": 0, "barrier_standard_error_eV": 0.08, "barrier_standard_error_is": "from the 0.14 eV by which such a contact's cells usually scatter", "chemical_potentials_against_the_elements_eV": {"Si": 0.0, "Ti": -1.35, "Rh": -0.45}, "cells": [{"contact_face": "(110)", "contact_strains_percent": [0.7, 0.7], "area_angstrom2": 62.8, "formula": "Rh51Si84Ti15", "electron_barrier_eV": 0.69, "hole_barrier_eV": 0.43, "interface_energy_J_per_m2": -1.25, "k_mesh": [4, 4, 1], "largest_force_eV_per_angstrom": 0.088, "relaxation_settled": true, "thickest_mixed_layer_angstrom": 2.2, "contact_atoms": 66, "contact_atoms_over_3.6_angstrom_from_the_semiconductors": 30, "structure_from_the_learned_potential": {"lattice_angstrom": [[3.846, 5.44, 0.0], [-7.693, 5.44, 0.0], [2.649, -1.247, 40.299]], "species": ["Rh", "Rh", "Rh", "Rh", "Rh", "Rh", "Ti", "Ti", "Ti", "Rh", "Rh", "Rh", "Si", "Si", "Si", "Si", "Rh", "Rh", "Si", "Rh", "Rh", "Rh", "Si", "Si", "Si", "Si", "Si", "Si", "Si", "Si", "Si", "Si", "Si", "Si", "Si", "Si", "Si", "Si", "Si", "Si", "Si", "Si", "Si", "Si", "Si", "Si", "Si", "Si", "Si", "Si", "Si", "Si", "Si", "Si", "Si", "Si", "Si", "Si", "Si", "Si", "Si", "Si", "Si", "Si", "Si", "Si", "Si", "Si", "Si", "Si", "Si", "Si", "Si", "Si", "Si", "Si", "Si", "Si", "Si", "Si", "Si", "Si", "Si", "Si", "Si", "Si", "Si", "Si", "Si", "Si", "Si", "Si", "Si", "Si", "Si", "Rh", "Rh", "Rh", "Rh", "Si", "Si", "Rh", "Rh", "Rh", "Si", "Si", "Si", "Si", "Rh", "Rh", "Rh", "Ti", "Ti", "Ti", "Rh", "Rh", "Rh", "Rh", "Rh", "Rh", "Ti", "Ti", "Ti", "Rh", "Rh", "Rh", "Rh", "Rh", "Rh", "Rh", "Rh", "Rh", "Ti", "Ti", "Ti", "Rh", "Rh", "Rh", "Rh", "Rh", "Rh", "Rh", "Rh", "Rh", "Ti", "Ti", "Ti", "Rh", "Rh", "Rh"], "cartesian_positions_angstrom": [[2.376, 5.389, -16.889], [-0.246, 4.461, -16.88], [-1.538, 8.095, -16.861], [-2.771, 3.518, -16.815], [-4.104, 7.256, -16.782], [-6.615, 6.278, -16.792], [-2.251, 5.844, -15.77], [-0.88, 2.173, -15.684], [-3.409, 9.496, -15.625], [-4.66, 4.888, -15.451], [1.678, 3.186, -15.367], [0.409, 6.692, -15.374], [2.054, 5.295, -14.539], [-0.302, 4.53, -14.471], [-1.166, 8.159, -14.468], [-5.964, 6.564, -14.333], [-2.578, 3.528, -13.958], [-3.924, 7.774, -13.51], [-3.794, 5.514, -13.326], [-1.55, 6.158, -13.195], [-5.942, 4.431, -13.029], [0.107, 2.705, -13.019], [-0.244, 0.41, -12.962], [-5.634, 8.004, -11.768], [-0.43, 4.653, -11.717], [-1.829, 2.75, -11.621], [-1.959, 7.868, -11.625], [-3.908, 3.912, -11.538], [-3.918, 9.552, -11.432], [-5.716, 6.777, -9.714], [-1.893, 1.398, -9.671], [-3.832, 5.37, -9.641], [0.012, 5.523, -9.609], [-1.973, 6.804, -9.542], [0.026, 0.03, -9.532], [-5.748, 8.149, -7.758], [0.025, 4.083, -7.737], [-1.91, 2.736, -7.721], [-3.847, 4.069, -7.687], [-1.942, 8.179, -7.649], [-3.85, 9.541, -7.641], [-1.918, 6.787, -5.759], [-5.764, 6.813, -5.794], [-1.922, 1.375, -5.783], [-3.848, 5.44, -5.77], [-0.003, 0.022, -5.741], [0.013, 5.431, -5.787], [-3.846, 4.08, -3.846], [-3.846, 9.519, -3.846], [0.0, 4.08, -3.846], [-1.923, 8.159, -3.846], [1.923, 2.72, -3.846], [-1.923, 2.72, -3.846], [-1.923, 6.8, -1.923], [-5.77, 6.8, -1.923], [-1.923, 1.36, -1.923], [-3.846, 5.44, -1.923], [0.0, 0.0, -1.923], [0.0, 5.44, -1.923], [-3.846, 4.08, 0.0], [-3.846, 9.519, 0.0], [0.0, 4.08, 0.0], [-1.923, 8.159, 0.0], [1.923, 2.72, 0.0], [-1.923, 2.72, 0.0], [-1.923, 6.8, 1.923], [-5.77, 6.8, 1.923], [-1.923, 1.36, 1.923], [-3.846, 5.44, 1.923], [0.0, 0.0, 1.923], [0.0, 5.44, 1.923], [-3.846, 4.08, 3.846], [-3.846, 9.519, 3.846], [0.0, 4.08, 3.846], [-1.923, 8.159, 3.846], [1.923, 2.72, 3.846], [-1.923, 2.72, 3.846], [-1.901, 6.801, 5.72], [-5.788, 6.793, 5.809], [-1.932, 1.35, 5.791], [-3.841, 5.489, 5.713], [-0.022, -0.013, 5.844], [0.006, 5.417, 5.765], [-1.912, 8.264, 7.536], [0.006, 3.984, 7.64], [-3.828, 4.15, 7.602], [-1.959, 2.699, 7.733], [-5.751, 8.078, 7.8], [-3.884, 9.497, 7.809], [-1.845, 6.871, 9.362], [-0.071, 5.382, 9.505], [-3.688, 5.365, 9.615], [-1.821, 1.94, 9.997], [-5.568, 7.156, 10.052], [-4.146, 9.794, 10.23], [-3.406, 7.571, 11.08], [0.154, 1.144, 11.113], [-2.752, 3.839, 11.144], [1.491, 5.364, 11.158], [-1.016, 8.174, 11.22], [-0.339, 3.768, 11.417], [-5.245, 5.072, 11.541], [1.982, 2.942, 12.396], [-1.123, 6.093, 12.416], [-3.201, 9.427, 12.744], [1.132, 7.0, 12.833], [-3.396, 5.286, 12.989], [-0.138, 2.165, 13.189], [2.962, 5.448, 13.709], [-1.939, 3.618, 13.809], [-3.339, 7.374, 13.908], [-5.787, 6.254, 14.092], [0.524, 4.622, 14.11], [-0.861, 8.317, 14.111], [-5.287, 8.631, 15.25], [-1.425, 5.97, 15.256], [-2.742, 9.624, 15.294], [1.105, 6.883, 15.294], [-3.961, 5.017, 15.331], [-0.125, 2.264, 15.447], [-2.039, 3.688, 16.689], [-3.352, 7.316, 16.675], [3.027, 5.461, 16.673], [0.493, 4.591, 16.663], [-0.795, 8.217, 16.664], [-5.886, 6.39, 16.7], [-0.125, 2.319, 18.091], [-1.428, 5.949, 18.011], [-2.706, 9.574, 18.018], [1.147, 6.866, 18.016], [-3.978, 5.023, 18.049], [-5.26, 8.671, 17.992], [-0.783, 8.212, 19.378], [-5.904, 6.392, 19.377], [0.498, 4.592, 19.358], [-2.054, 3.686, 19.391], [-3.35, 7.301, 19.368], [3.061, 5.486, 19.372], [1.139, 6.854, 20.716], [-3.982, 5.037, 20.745], [-5.275, 8.662, 20.704], [-1.431, 5.962, 20.75], [-2.707, 9.566, 20.709], [-0.148, 2.301, 20.764], [-3.354, 7.302, 22.063], [3.064, 5.497, 22.065], [-2.05, 3.686, 22.049], [-0.775, 8.22, 22.08], [-5.895, 6.392, 22.071], [0.491, 4.585, 22.046]]}, "structure_relaxed_in_r2scan": {"lattice_angstrom": [[3.846, 5.44, 0.0], [-7.693, 5.44, 0.0], [2.687, -1.316, 40.283]], "species": ["Rh", "Rh", "Rh", "Rh", "Rh", "Rh", "Ti", "Ti", "Ti", "Rh", "Rh", "Rh", "Si", "Si", "Si", "Si", "Rh", "Rh", "Si", "Rh", "Rh", "Rh", "Si", "Si", "Si", "Si", "Si", "Si", "Si", "Si", "Si", "Si", "Si", "Si", "Si", "Si", "Si", "Si", "Si", "Si", "Si", "Si", "Si", "Si", "Si", "Si", "Si", "Si", "Si", "Si", "Si", "Si", "Si", "Si", "Si", "Si", "Si", "Si", "Si", "Si", "Si", "Si", "Si", "Si", "Si", "Si", "Si", "Si", "Si", "Si", "Si", "Si", "Si", "Si", "Si", "Si", "Si", "Si", "Si", "Si", "Si", "Si", "Si", "Si", "Si", "Si", "Si", "Si", "Si", "Si", "Si", "Si", "Si", "Si", "Si", "Rh", "Rh", "Rh", "Rh", "Si", "Si", "Rh", "Rh", "Rh", "Si", "Si", "Si", "Si", "Rh", "Rh", "Rh", "Ti", "Ti", "Ti", "Rh", "Rh", "Rh", "Rh", "Rh", "Rh", "Ti", "Ti", "Ti", "Rh", "Rh", "Rh", "Rh", "Rh", "Rh", "Rh", "Rh", "Rh", "Ti", "Ti", "Ti", "Rh", "Rh", "Rh", "Rh", "Rh", "Rh", "Rh", "Rh", "Rh", "Ti", "Ti", "Ti", "Rh", "Rh", "Rh"], "cartesian_positions_angstrom": [[2.334, 5.437, -16.903], [-0.298, 4.517, -16.876], [-1.558, 8.191, -16.838], [-2.805, 3.575, -16.776], [-4.128, 7.305, -16.788], [-6.658, 6.322, -16.818], [-2.288, 5.913, -15.764], [-0.921, 2.224, -15.701], [-3.454, 9.523, -15.661], [-4.688, 5.002, -15.346], [1.629, 3.225, -15.433], [0.37, 6.717, -15.41], [2.007, 5.314, -14.544], [-0.325, 4.563, -14.446], [-1.103, 8.221, -14.483], [-6.197, 6.554, -14.432], [-2.595, 3.562, -13.961], [-4.056, 7.584, -13.838], [-3.807, 5.458, -13.144], [-1.602, 6.21, -13.198], [-6.067, 4.299, -13.034], [0.142, 2.682, -13.036], [-0.337, 0.379, -12.912], [-5.525, 7.907, -11.852], [-0.492, 4.657, -11.748], [-1.773, 2.665, -11.634], [-1.885, 7.862, -11.571], [-3.856, 3.85, -11.458], [-3.942, 9.529, -11.36], [-5.691, 6.762, -9.744], [-1.882, 1.379, -9.644], [-3.813, 5.349, -9.602], [0.019, 5.5, -9.615], [-1.965, 6.789, -9.507], [0.05, 0.026, -9.505], [-5.734, 8.138, -7.779], [0.037, 4.07, -7.739], [-1.898, 2.725, -7.709], [-3.832, 4.049, -7.661], [-1.933, 8.171, -7.627], [-3.841, 9.534, -7.621], [-1.908, 6.777, -5.748], [-5.759, 6.815, -5.803], [-1.914, 1.369, -5.777], [-3.845, 5.439, -5.764], [0.005, 0.019, -5.734], [0.025, 5.421, -5.79], [-3.846, 4.08, -3.846], [-3.846, 9.519, -3.846], [0.0, 4.08, -3.846], [-1.923, 8.159, -3.846], [1.923, 2.72, -3.846], [-1.923, 2.72, -3.846], [-1.923, 6.8, -1.923], [-5.77, 6.8, -1.923], [-1.923, 1.36, -1.923], [-3.846, 5.44, -1.923], [0.0, 0.0, -1.923], [0.0, 5.44, -1.923], [-3.846, 4.08, 0.0], [-3.846, 9.519, 0.0], [0.0, 4.08, 0.0], [-1.923, 8.159, 0.0], [1.923, 2.72, 0.0], [-1.923, 2.72, 0.0], [-1.923, 6.8, 1.923], [-5.77, 6.8, 1.923], [-1.923, 1.36, 1.923], [-3.846, 5.44, 1.923], [0.0, 0.0, 1.923], [0.0, 5.44, 1.923], [-3.846, 4.08, 3.846], [-3.846, 9.519, 3.846], [0.0, 4.08, 3.846], [-1.923, 8.159, 3.846], [1.923, 2.72, 3.846], [-1.923, 2.72, 3.846], [-1.892, 6.813, 5.721], [-5.794, 6.788, 5.801], [-1.932, 1.349, 5.78], [-3.832, 5.501, 5.711], [-0.027, -0.018, 5.834], [0.006, 5.421, 5.766], [-1.9, 8.316, 7.503], [-0.0, 3.985, 7.643], [-3.799, 4.186, 7.61], [-1.96, 2.684, 7.723], [-5.752, 8.07, 7.787], [-3.896, 9.504, 7.797], [-1.818, 6.976, 9.35], [-0.21, 5.323, 9.556], [-3.63, 5.396, 9.625], [-1.787, 1.957, 10.011], [-5.59, 7.152, 10.038], [-4.117, 9.825, 10.21], [-3.429, 7.54, 11.049], [0.174, 1.116, 11.171], [-2.654, 3.905, 11.113], [1.477, 5.41, 11.138], [-0.918, 8.164, 11.21], [-0.292, 3.76, 11.491], [-5.226, 5.032, 11.487], [1.946, 2.972, 12.361], [-1.113, 6.089, 12.412], [-3.194, 9.402, 12.74], [1.144, 6.957, 12.908], [-3.421, 5.256, 12.996], [-0.181, 2.148, 13.225], [2.972, 5.408, 13.72], [-1.954, 3.618, 13.834], [-3.339, 7.351, 13.889], [-5.795, 6.248, 14.097], [0.513, 4.601, 14.14], [-0.864, 8.296, 14.109], [-5.284, 8.61, 15.228], [-1.416, 5.963, 15.252], [-2.742, 9.606, 15.276], [1.112, 6.875, 15.315], [-3.965, 5.005, 15.331], [-0.121, 2.252, 15.46], [-2.046, 3.675, 16.718], [-3.344, 7.302, 16.7], [3.038, 5.443, 16.71], [0.496, 4.579, 16.66], [-0.785, 8.214, 16.659], [-5.888, 6.38, 16.687], [-0.119, 2.304, 18.103], [-1.422, 5.945, 18.0], [-2.701, 9.564, 18.019], [1.144, 6.845, 18.037], [-3.983, 5.021, 18.055], [-5.264, 8.658, 17.99], [-0.782, 8.194, 19.367], [-5.898, 6.387, 19.366], [0.497, 4.582, 19.366], [-2.061, 3.668, 19.378], [-3.338, 7.29, 19.362], [3.066, 5.478, 19.368], [1.135, 6.848, 20.699], [-3.988, 5.019, 20.716], [-5.286, 8.648, 20.679], [-1.421, 5.937, 20.712], [-2.71, 9.556, 20.681], [-0.146, 2.306, 20.758], [-3.353, 7.291, 22.02], [3.072, 5.479, 22.032], [-2.048, 3.683, 22.018], [-0.779, 8.205, 22.046], [-5.898, 6.377, 22.055], [0.511, 4.595, 22.055]]}}, {"contact_face": "(100)", "contact_strains_percent": [6.8, 0.7], "area_angstrom2": 62.8, "formula": "Rh45Si75Ti12", "electron_barrier_eV": 0.51, "hole_barrier_eV": 0.61, "interface_energy_J_per_m2": -1.48, "rough_electron_barriers_at_the_semiconductors_upper_and_lower_faces_from_the_field_in_its_middle_eV": [0.58, 0.44], "depth_of_the_deepest_atom_whose_bonding_differs_from_the_bulks_angstrom": 4.0, "k_mesh": [6, 2, 1], "largest_force_eV_per_angstrom": 0.089, "relaxation_settled": true, "thickest_mixed_layer_angstrom": 3.9, "contact_atoms": 57, "contact_atoms_over_3.6_angstrom_from_the_semiconductors": 17, "structure_from_the_learned_potential": {"lattice_angstrom": [[0.0, 5.44, 0.0], [-11.539, 0.0, 0.0], [4.807, -1.097, 34.975]], "species": ["Ti", "Ti", "Ti", "Ti", "Rh", "Rh", "Rh", "Rh", "Si", "Si", "Si", "Si", "Si", "Rh", "Rh", "Rh", "Rh", "Si", "Si", "Rh", "Si", "Rh", "Rh", "Rh", "Si", "Si", "Si", "Si", "Si", "Si", "Si", "Si", "Si", "Si", "Si", "Si", "Si", "Si", "Si", "Si", "Si", "Si", "Si", "Si", "Si", "Si", "Si", "Si", "Si", "Si", "Si", "Si", "Si", "Si", "Si", "Si", "Si", "Si", "Si", "Si", "Si", "Si", "Si", "Si", "Si", "Si", "Si", "Si", "Si", "Si", "Si", "Si", "Si", "Si", "Si", "Si", "Si", "Si", "Si", "Si", "Si", "Rh", "Rh", "Si", "Rh", "Si", "Si", "Rh", "Rh", "Si", "Si", "Rh", "Rh", "Rh", "Si", "Si", "Rh", "Si", "Si", "Si", "Rh", "Rh", "Rh", "Rh", "Ti", "Ti", "Ti", "Ti", "Rh", "Rh", "Rh", "Rh", "Rh", "Rh", "Rh", "Rh", "Ti", "Ti", "Ti", "Ti", "Rh", "Rh", "Rh", "Rh", "Rh", "Rh", "Rh", "Rh", "Rh", "Rh", "Rh", "Rh"], "cartesian_positions_angstrom": [[-8.163, 1.246, -14.12], [-2.208, 1.123, -14.037], [-4.874, 4.0, -13.93], [-10.777, 3.66, -13.884], [-8.012, 3.98, -13.745], [-2.117, 3.834, -13.705], [-10.838, 0.912, -13.68], [-5.137, 1.363, -13.471], [-6.599, 5.322, -12.354], [-0.8, 5.18, -12.177], [-6.896, 2.52, -12.148], [-3.351, 2.564, -12.076], [-9.267, 5.231, -12.074], [-9.267, 2.279, -11.762], [-3.16, 0.154, -11.722], [-1.015, 2.087, -11.691], [-5.15, 3.804, -11.17], [-11.055, 3.57, -10.859], [-6.936, 5.424, -9.914], [-2.688, 3.6, -9.784], [-2.144, 1.233, -9.772], [-9.111, 4.386, -9.77], [-7.21, 2.346, -9.751], [-0.157, 0.045, -9.703], [-9.516, 1.267, -9.637], [-4.802, 2.162, -9.516], [-4.386, 5.343, -9.511], [-11.511, 4.122, -7.788], [-7.692, 4.187, -7.769], [-9.611, 2.704, -7.741], [-1.842, 2.694, -7.701], [-3.872, 4.052, -7.586], [-5.865, 2.762, -7.515], [-1.899, 1.347, -5.783], [-9.615, 1.38, -5.782], [-5.791, 1.313, -5.718], [0.021, -0.019, -5.805], [-7.723, 0.009, -5.776], [-3.827, 0.032, -5.732], [0.0, 4.08, -3.846], [-7.693, 4.08, -3.846], [-3.846, 4.08, -3.846], [-9.616, 2.72, -3.846], [-5.77, 2.72, -3.846], [-1.923, 2.72, -3.846], [-9.616, 1.36, -1.923], [-5.77, 1.36, -1.923], [-1.923, 1.36, -1.923], [-7.693, 0.0, -1.923], [-3.846, 0.0, -1.923], [0.0, 0.0, -1.923], [-7.693, 4.08, 0.0], [-3.846, 4.08, 0.0], [0.0, 4.08, 0.0], [-5.77, 2.72, 0.0], [-1.923, 2.72, 0.0], [-9.616, 2.72, 0.0], [-5.77, 1.36, 1.923], [-1.923, 1.36, 1.923], [-9.616, 1.36, 1.923], [-3.846, 0.0, 1.923], [0.0, 0.0, 1.923], [-7.693, 0.0, 1.923], [-3.846, 4.08, 3.846], [0.0, 4.08, 3.846], [-7.693, 4.08, 3.846], [-1.923, 2.72, 3.846], [-9.616, 2.72, 3.846], [-5.77, 2.72, 3.846], [-1.927, 1.361, 5.764], [-9.603, 1.379, 5.769], [-5.774, 1.351, 5.807], [0.008, 0.048, 5.731], [-7.704, -0.002, 5.748], [-3.833, -0.042, 5.815], [-11.528, 4.074, 7.566], [-7.78, 4.082, 7.64], [-9.645, 2.629, 7.772], [-3.799, 4.145, 7.877], [-1.788, 2.562, 7.821], [-5.923, 2.464, 7.909], [-3.901, 1.33, 8.427], [-5.83, 4.435, 9.194], [-7.999, 0.138, 9.488], [-1.919, 4.632, 9.49], [-0.785, 1.462, 9.666], [-10.953, 4.81, 9.719], [-9.864, 1.455, 9.818], [-6.227, 1.648, 10.216], [-3.615, 2.786, 10.284], [-3.999, 5.413, 10.37], [-0.157, 3.116, 11.228], [-9.254, 4.615, 11.449], [-2.33, 1.171, 11.632], [-7.583, 2.902, 11.67], [-6.958, 5.38, 11.778], [-5.186, 3.73, 11.838], [-1.909, 4.25, 12.18], [-10.277, 1.408, 12.174], [-4.701, 1.44, 12.334], [-0.212, 5.458, 13.495], [-3.188, 2.876, 13.694], [-8.898, 2.709, 13.622], [-5.945, 0.136, 13.876], [-8.834, 5.433, 13.895], [-0.291, 2.75, 13.9], [-6.05, 2.851, 14.14], [-3.236, 0.066, 14.08], [-4.539, 4.143, 15.795], [-1.665, 1.419, 15.552], [-10.375, 4.123, 15.546], [-7.562, 1.416, 15.616], [-7.56, 4.14, 15.625], [-4.532, 1.446, 15.815], [-1.656, 4.143, 15.576], [-10.369, 1.388, 15.537], [-6.219, 2.772, 17.479], [-2.928, 0.072, 17.526], [-0.29, 2.79, 17.47], [-8.898, 0.057, 17.494], [-6.169, 0.06, 17.46], [-2.948, 2.799, 17.533], [-0.242, 0.071, 17.473], [-8.984, 2.756, 17.484], [-4.632, 4.125, 19.203], [-1.62, 1.479, 19.423], [-10.351, 4.154, 19.334], [-7.465, 1.382, 19.373], [-7.459, 4.085, 19.346], [-4.624, 1.429, 19.204], [-1.627, 4.201, 19.45], [-10.381, 1.423, 19.373]]}, "structure_relaxed_in_r2scan": {"lattice_angstrom": [[0.0, 5.44, 0.0], [-11.539, 0.0, 0.0], [4.794, -1.082, 34.993]], "species": ["Ti", "Ti", "Ti", "Ti", "Rh", "Rh", "Rh", "Rh", "Si", "Si", "Si", "Si", "Si", "Rh", "Rh", "Rh", "Rh", "Si", "Si", "Rh", "Si", "Rh", "Rh", "Rh", "Si", "Si", "Si", "Si", "Si", "Si", "Si", "Si", "Si", "Si", "Si", "Si", "Si", "Si", "Si", "Si", "Si", "Si", "Si", "Si", "Si", "Si", "Si", "Si", "Si", "Si", "Si", "Si", "Si", "Si", "Si", "Si", "Si", "Si", "Si", "Si", "Si", "Si", "Si", "Si", "Si", "Si", "Si", "Si", "Si", "Si", "Si", "Si", "Si", "Si", "Si", "Si", "Si", "Si", "Si", "Si", "Si", "Rh", "Rh", "Si", "Rh", "Si", "Si", "Rh", "Rh", "Si", "Si", "Rh", "Rh", "Rh", "Si", "Si", "Rh", "Si", "Si", "Si", "Rh", "Rh", "Rh", "Rh", "Ti", "Ti", "Ti", "Ti", "Rh", "Rh", "Rh", "Rh", "Rh", "Rh", "Rh", "Rh", "Ti", "Ti", "Ti", "Ti", "Rh", "Rh", "Rh", "Rh", "Rh", "Rh", "Rh", "Rh", "Rh", "Rh", "Rh", "Rh"], "cartesian_positions_angstrom": [[-8.097, 1.223, -14.128], [-2.222, 1.139, -14.072], [-4.864, 3.959, -13.929], [-10.755, 3.688, -13.876], [-7.979, 3.952, -13.732], [-2.108, 3.821, -13.715], [-10.806, 1.0, -13.696], [-5.156, 1.303, -13.485], [-6.605, 5.278, -12.324], [-0.769, 5.204, -12.26], [-6.872, 2.498, -12.138], [-3.323, 2.577, -12.065], [-9.268, 5.251, -12.094], [-9.227, 2.272, -11.732], [-3.123, 0.147, -11.688], [-1.01, 2.053, -11.663], [-5.125, 3.778, -11.165], [-11.03, 3.61, -10.952], [-6.942, 5.421, -9.922], [-2.71, 3.529, -9.755], [-2.16, 1.219, -9.745], [-9.137, 4.395, -9.716], [-7.234, 2.33, -9.708], [-0.189, 0.017, -9.708], [-9.576, 1.26, -9.646], [-4.832, 2.13, -9.525], [-4.394, 5.323, -9.5], [-11.527, 4.126, -7.788], [-7.715, 4.18, -7.756], [-9.625, 2.707, -7.75], [-1.871, 2.733, -7.65], [-3.899, 4.051, -7.564], [-5.89, 2.76, -7.516], [-1.904, 1.339, -5.776], [-9.617, 1.391, -5.781], [-5.799, 1.314, -5.719], [0.029, -0.016, -5.811], [-7.733, 0.007, -5.776], [-3.839, 0.03, -5.725], [0.0, 4.08, -3.846], [-7.693, 4.08, -3.846], [-3.846, 4.08, -3.846], [-9.616, 2.72, -3.846], [-5.77, 2.72, -3.846], [-1.923, 2.72, -3.846], [-9.616, 1.36, -1.923], [-5.77, 1.36, -1.923], [-1.923, 1.36, -1.923], [-7.693, 0.0, -1.923], [-3.846, 0.0, -1.923], [0.0, 0.0, -1.923], [-7.693, 4.08, 0.0], [-3.846, 4.08, 0.0], [0.0, 4.08, 0.0], [-5.77, 2.72, 0.0], [-1.923, 2.72, 0.0], [-9.616, 2.72, 0.0], [-5.77, 1.36, 1.923], [-1.923, 1.36, 1.923], [-9.616, 1.36, 1.923], [-3.846, 0.0, 1.923], [0.0, 0.0, 1.923], [-7.693, 0.0, 1.923], [-3.846, 4.08, 3.846], [0.0, 4.08, 3.846], [-7.693, 4.08, 3.846], [-1.923, 2.72, 3.846], [-9.616, 2.72, 3.846], [-5.77, 2.72, 3.846], [-1.922, 1.368, 5.771], [-9.598, 1.383, 5.77], [-5.776, 1.322, 5.782], [0.016, 0.048, 5.726], [-7.707, -0.021, 5.759], [-3.82, -0.038, 5.812], [-11.498, 4.076, 7.565], [-7.765, 4.058, 7.673], [-9.63, 2.595, 7.788], [-3.783, 4.186, 7.909], [-1.776, 2.577, 7.826], [-5.944, 2.414, 7.875], [-3.896, 1.411, 8.422], [-5.792, 4.308, 9.211], [-7.993, 0.117, 9.49], [-1.9, 4.629, 9.509], [-0.781, 1.477, 9.678], [-10.95, 4.825, 9.721], [-9.835, 1.44, 9.847], [-6.244, 1.631, 10.22], [-3.606, 2.839, 10.292], [-3.999, 5.423, 10.357], [-0.144, 3.112, 11.23], [-9.275, 4.617, 11.459], [-2.348, 1.185, 11.608], [-7.586, 2.921, 11.656], [-6.982, 5.385, 11.781], [-5.204, 3.714, 11.843], [-1.873, 4.271, 12.167], [-10.307, 1.398, 12.19], [-4.703, 1.431, 12.342], [-0.244, 5.492, 13.541], [-3.161, 2.865, 13.662], [-8.904, 2.73, 13.611], [-5.978, 0.129, 13.859], [-8.851, 5.447, 13.925], [-0.273, 2.802, 13.945], [-6.085, 2.852, 14.137], [-3.227, 0.067, 14.055], [-4.539, 4.155, 15.734], [-1.666, 1.442, 15.54], [-10.372, 4.148, 15.579], [-7.569, 1.424, 15.621], [-7.557, 4.149, 15.637], [-4.52, 1.456, 15.732], [-1.678, 4.159, 15.593], [-10.368, 1.417, 15.564], [-6.184, 2.787, 17.48], [-2.974, 0.082, 17.524], [-0.325, 2.786, 17.462], [-8.854, 0.075, 17.515], [-6.114, 0.075, 17.456], [-3.027, 2.801, 17.54], [-0.254, 0.075, 17.478], [-8.966, 2.777, 17.519], [-4.63, 4.124, 19.277], [-1.626, 1.49, 19.428], [-10.377, 4.165, 19.351], [-7.441, 1.4, 19.382], [-7.439, 4.104, 19.38], [-4.624, 1.442, 19.27], [-1.63, 4.196, 19.441], [-10.404, 1.432, 19.364]]}}, {"contact_face": "(110)", "contact_strains_percent": [0.7, 0.7], "area_angstrom2": 41.8, "formula": "Rh35Si52Ti9", "electron_barrier_eV": 0.63, "hole_barrier_eV": 0.49, "interface_energy_J_per_m2": -1.1, "depth_of_the_deepest_atom_whose_bonding_differs_from_the_bulks_angstrom": 3.6, "k_mesh": [4, 4, 1], "largest_force_eV_per_angstrom": 0.251, "relaxation_settled": true, "thickest_mixed_layer_angstrom": 3.0, "contact_atoms": 44, "contact_atoms_over_3.6_angstrom_from_the_semiconductors": 20, "structure_from_the_learned_potential": {"lattice_angstrom": [[3.846, 5.44, 0.0], [-3.846, 5.44, 0.0], [1.672, 2.386, 37.681]], "species": ["Ti", "Ti", "Rh", "Rh", "Rh", "Rh", "Rh", "Rh", "Si", "Si", "Si", "Rh", "Si", "Si", "Si", "Rh", "Rh", "Si", "Rh", "Si", "Si", "Si", "Si", "Si", "Si", "Si", "Si", "Si", "Si", "Si", "Si", "Si", "Si", "Si", "Si", "Si", "Si", "Si", "Si", "Si", "Si", "Si", "Si", "Si", "Si", "Si", "Si", "Si", "Si", "Si", "Si", "Si", "Si", "Si", "Si", "Si", "Si", "Si", "Si", "Si", "Rh", "Rh", "Ti", "Rh", "Si", "Si", "Si", "Si", "Rh", "Rh", "Rh", "Rh", "Rh", "Rh", "Ti", "Ti", "Rh", "Rh", "Rh", "Rh", "Ti", "Ti", "Rh", "Rh", "Rh", "Rh", "Rh", "Rh", "Ti", "Ti", "Rh", "Rh", "Rh", "Rh", "Rh", "Rh"], "cartesian_positions_angstrom": [[0.288, 9.49, -14.514], [0.307, 4.045, -14.334], [0.303, 6.735, -14.376], [0.322, 1.379, -14.339], [2.107, 8.113, -12.893], [-1.423, 8.092, -12.751], [2.489, 5.402, -12.696], [-1.877, 5.434, -12.595], [0.319, 6.386, -12.1], [0.318, 1.601, -11.962], [0.347, 9.322, -11.825], [0.258, 4.019, -11.452], [-1.577, 2.827, -10.545], [2.231, 3.675, -10.422], [-2.334, 5.435, -10.103], [1.627, 6.106, -9.918], [0.408, 1.943, -9.448], [-0.268, 4.873, -9.294], [0.366, 8.768, -9.215], [3.385, 5.403, -8.377], [2.163, 2.443, -7.883], [0.648, 6.776, -7.903], [0.004, 3.628, -7.387], [1.521, 8.913, -7.018], [-1.799, 6.788, -5.776], [1.982, 6.8, -5.771], [-3.698, 5.367, -5.957], [0.104, 5.387, -5.759], [0.0, 9.519, -3.846], [0.0, 4.08, -3.846], [1.923, 2.72, -3.846], [-1.923, 2.72, -3.846], [-1.923, 6.8, -1.923], [1.923, 6.8, -1.923], [-3.846, 5.44, -1.923], [0.0, 5.44, -1.923], [0.0, 9.519, 0.0], [0.0, 4.08, 0.0], [-1.923, 8.159, 0.0], [-1.923, 2.72, 0.0], [-1.923, 6.8, 1.923], [1.923, 6.8, 1.923], [-3.846, 5.44, 1.923], [0.0, 5.44, 1.923], [0.0, 9.519, 3.846], [0.0, 4.08, 3.846], [-1.923, 8.159, 3.846], [-1.923, 2.72, 3.846], [-1.953, 6.801, 5.792], [1.947, 6.797, 5.786], [-3.849, 5.407, 5.779], [-0.005, 5.502, 5.715], [0.0, 4.153, 7.585], [-0.005, 9.433, 7.677], [1.981, 8.152, 7.717], [-1.989, 8.15, 7.733], [0.002, 10.589, 9.695], [0.011, 5.051, 9.756], [2.574, 7.26, 9.842], [-2.573, 7.28, 9.877], [-1.913, 5.307, 11.019], [1.925, 5.289, 11.044], [0.151, 8.199, 11.16], [-0.034, 3.288, 11.265], [1.921, 3.642, 12.759], [-1.836, 3.721, 12.837], [2.041, 6.622, 12.93], [-1.907, 6.561, 12.954], [0.028, 10.512, 13.497], [0.07, 5.084, 13.6], [0.058, 7.799, 13.691], [0.074, 2.362, 13.886], [1.971, 6.419, 15.264], [-1.854, 6.409, 15.277], [1.99, 3.732, 15.44], [-1.866, 3.725, 15.471], [0.065, 5.07, 16.588], [0.051, 10.516, 16.585], [0.059, 2.33, 16.625], [0.058, 7.77, 16.613], [1.982, 6.435, 17.997], [-1.864, 6.43, 17.976], [-1.866, 3.709, 17.984], [1.984, 3.701, 17.977], [0.056, 2.35, 19.336], [0.061, 7.789, 19.334], [0.05, 10.515, 19.31], [0.066, 5.076, 19.303], [1.981, 3.711, 20.669], [-1.865, 3.704, 20.642], [1.984, 6.431, 20.7], [-1.865, 6.423, 20.646], [0.054, 10.498, 22.033], [0.063, 5.057, 22.01], [0.051, 7.788, 22.056], [0.063, 2.352, 22.062]]}, "structure_relaxed_in_r2scan": {"lattice_angstrom": [[3.846, 5.44, 0.0], [-3.846, 5.44, 0.0], [1.641, 2.749, 37.897]], "species": ["Ti", "Ti", "Rh", "Rh", "Rh", "Rh", "Rh", "Rh", "Si", "Si", "Si", "Rh", "Si", "Si", "Si", "Rh", "Rh", "Si", "Rh", "Si", "Si", "Si", "Si", "Si", "Si", "Si", "Si", "Si", "Si", "Si", "Si", "Si", "Si", "Si", "Si", "Si", "Si", "Si", "Si", "Si", "Si", "Si", "Si", "Si", "Si", "Si", "Si", "Si", "Si", "Si", "Si", "Si", "Si", "Si", "Si", "Si", "Si", "Si", "Si", "Si", "Rh", "Rh", "Ti", "Rh", "Si", "Si", "Si", "Si", "Rh", "Rh", "Rh", "Rh", "Rh", "Rh", "Ti", "Ti", "Rh", "Rh", "Rh", "Rh", "Ti", "Ti", "Rh", "Rh", "Rh", "Rh", "Rh", "Rh", "Ti", "Ti", "Rh", "Rh", "Rh", "Rh", "Rh", "Rh"], "cartesian_positions_angstrom": [[0.325, 9.055, -14.739], [0.323, 3.608, -14.573], [0.299, 6.323, -14.637], [0.334, 0.956, -14.604], [2.034, 7.666, -13.063], [-1.418, 7.62, -12.922], [2.481, 4.919, -13.14], [-1.897, 4.978, -12.803], [0.388, 5.832, -12.402], [0.26, 1.175, -12.264], [0.247, 8.993, -11.925], [0.206, 3.534, -11.582], [-1.703, 2.349, -10.743], [2.172, 2.739, -10.596], [-2.224, 5.153, -10.32], [2.178, 5.259, -10.439], [0.363, 1.556, -9.61], [-0.048, 4.865, -9.543], [0.258, 8.727, -9.358], [3.61, 5.219, -8.192], [1.974, 2.482, -7.962], [1.364, 6.632, -8.767], [0.083, 3.846, -7.507], [1.739, 8.464, -7.36], [-1.887, 6.806, -5.844], [1.81, 6.841, -5.698], [-3.908, 5.55, -5.825], [-0.015, 5.394, -5.744], [0.0, 9.519, -3.846], [0.0, 4.08, -3.846], [1.923, 2.72, -3.846], [-1.923, 2.72, -3.846], [-1.923, 6.8, -1.923], [1.923, 6.8, -1.923], [-3.846, 5.44, -1.923], [0.0, 5.44, -1.923], [0.0, 9.519, 0.0], [0.0, 4.08, 0.0], [-1.923, 8.159, 0.0], [-1.923, 2.72, 0.0], [-1.923, 6.8, 1.923], [1.923, 6.8, 1.923], [-3.846, 5.44, 1.923], [0.0, 5.44, 1.923], [0.0, 9.519, 3.846], [0.0, 4.08, 3.846], [-1.923, 8.159, 3.846], [-1.923, 2.72, 3.846], [-1.948, 6.804, 5.779], [1.953, 6.804, 5.78], [-3.844, 5.411, 5.77], [0.002, 5.505, 5.71], [0.005, 4.166, 7.589], [0.006, 9.441, 7.668], [1.987, 8.149, 7.719], [-1.978, 8.153, 7.717], [0.015, 10.613, 9.685], [0.017, 5.081, 9.764], [2.557, 7.252, 9.858], [-2.528, 7.267, 9.863], [-1.912, 5.256, 11.017], [1.946, 5.236, 11.03], [0.068, 8.231, 11.153], [0.002, 3.279, 11.218], [1.916, 3.614, 12.784], [-1.854, 3.642, 12.802], [2.028, 6.522, 12.955], [-1.946, 6.506, 12.958], [0.03, 10.457, 13.611], [0.04, 5.04, 13.56], [0.036, 7.734, 13.664], [0.046, 2.314, 13.852], [1.939, 6.372, 15.273], [-1.863, 6.371, 15.273], [1.968, 3.663, 15.461], [-1.891, 3.659, 15.463], [0.041, 5.025, 16.569], [0.036, 10.469, 16.55], [0.039, 2.274, 16.597], [0.038, 7.716, 16.593], [1.964, 6.382, 18.024], [-1.884, 6.378, 17.998], [-1.892, 3.654, 17.956], [1.969, 3.647, 17.96], [0.035, 2.297, 19.302], [0.045, 7.738, 19.316], [0.03, 10.474, 19.286], [0.045, 5.029, 19.284], [1.959, 3.668, 20.607], [-1.882, 3.648, 20.592], [1.961, 6.387, 20.706], [-1.882, 6.366, 20.631], [0.045, 10.438, 22.015], [0.033, 4.993, 21.999], [0.022, 7.737, 22.037], [0.059, 2.298, 22.005]]}}], "notes_on_the_results": {"notes": ["in all of its cells the two crystals have mixed, so the interface isn't abrupt: the barrier there is that of the mixed layer found, and not of the contact's own crystal and face, and the interface energy includes the heat of that reaction, as far as this thin cell and short search let it go", "the search could add or remove atoms at the chemical potentials given, as if from a reservoir, and the interface energy includes what that gained; had the two crystals been their only source, with pure elements left over, the same cells would give −0.76 J/m², or less if those elements reacted in turn"]}, "run_times": ["structure search with the learned potential PET-MAD, 6 runs (96 to 197 atoms): 524 to 1,153 s each on 16 vCPUs (AMD EPYC, Intel Xeon).", "r²SCAN relaxation in our DFT code, 3 runs (96 to 150 atoms): 173 to 284 s each on 16 vCPUs (AMD EPYC, Intel Xeon).", "r²SCAN single point in our DFT code (150 atoms): 729 s on 16 vCPUs (AMD EPYC).", "r²SCAN single point in our DFT code, 2 runs (96 to 132 atoms): 83 to 90 s each on 16 vCPUs (AMD EPYC, Intel Xeon)."]}